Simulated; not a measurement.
{"formula": "FrPaF6", "space_group": "R-3", "property": "refractive index and optical absorption", "method": {"name": "r²SCAN with spin–orbit coupling, by independent particles, with the shift that would give HSE06's gap without the coupling, and without excitons, local fields or phonons", "program": "dft", "known_error": "In our tests it missed 15 measured gaps of compounds of Tl, Pb or Bi by 0.4 eV on average, mostly too low, and eight refractive indices were 4% too high."}, "notes": ["Each transition is smeared by 0.1 eV, which limits how well an onset is placed.", "r²SCAN misplaces the f levels of Pa, so the transitions from or to them are unreliable.", "The remaining notes are on the crystal's structure and ground state.", "Rough estimates, from structures that learned potentials relaxed, put some other structures of this formula higher, and DFT didn't calculate them.", "Nearly all the compounds of Fr from which the hull is built are copies of like elements' compounds, so a missing competing phase is likelier than usual.", "Few compounds of Pa have been made, so a missing competing phase is likelier than usual.", "Where empty 5f levels set the gap, that in r²SCAN can be far narrower than a hybrid functional's, and we haven't tested it against measurement.", "With spin–orbit coupling a gap in r²SCAN is usually too narrow, so it needn't be nearer the real one than the gap without."], "values": {"refractive_index_at_long_wavelengths": 1.52, "electronic_permittivity": 2.3, "refractive_index_at_589_nm": 1.53, "refractive_index_at_589_nm_by_polarisation": {"across c": 1.52, "along c": 1.54}, "birefringence_at_long_wavelengths": 0.02, "birefringence_at_589_nm": 0.021, "abbe_number": 72, "onset_of_direct_absorption_at_1_per_μm_eV": 6.97, "onset_above_band_gap_eV": 0.72, "onset_of_direct_absorption_at_10_per_μm_eV": 7.74, "direct_absorption_at_589_nm_per_μm": 0, "efficiency_of_an_ideal_solar_cell_0.5_μm_thick_by_direct_absorption_percent": 0.0}, "structure": {"cell": {"a": 8.142, "c": 8.496}, "sites": [["Fr", "3a", 0, 0, 0], ["Pa", "3b", 0, 0, 0.5], ["F", "18f", 0.0427, 0.2244, 0.6491]], "relaxed_in": "r²SCAN", "starting_structure": "a guess, made by putting other elements into another crystal's structure, with its cell estimated from like compounds, by learned potentials and a fit to DFT's volumes"}, "ground_state": {"method": "r²SCAN", "program": "dft", "energy_above_hull_meV_per_atom": 0, "magnetic_order": "none"}, "notes_on_the_results": {"notes": ["Every transition is moved up by 1.82 eV, which without the coupling would make the least direct gap 6.65 eV, as in HSE06. The coupling narrows r²SCAN's least direct gap by 0.39 eV, to 4.44 eV, which the shift makes 6.26 eV. It narrows r²SCAN's band gap by 0.38 eV, and the same change turns the 6.63 eV in HSE06 into 6.25 eV.", "Direct absorption that is under 1 per μm, but can still matter in a thick piece, begins at the least direct gap of 6.26 eV.", "The polarisations' onsets lie close together: their spread, from where one reaches 1 per μm to where all do, is 0.02 eV.", "Up to 13 eV, the mean ε₂, smoothed by 0.1 eV, has peaks of 1.5 at 8.1 eV, 1.3 at 9.2 eV, 2.3 at 10.2 eV and 2.5 at 11.3 eV.", "Without the coupling, by the same functional and shift, absorption would reach 1 per μm at 7.32 eV, which is 0.69 eV above its band gap of 6.63 eV; the index at 589 nm would be 1.53; the Abbe number would be 72.4; a film's efficiency would be 0.0%.", "HSE06's own gap with the coupling is 6.14 eV, where this spectrum takes 6.25."]}, "run_times": {"this_property": ["HSE06 single point with band energies (8 atoms, 54 k-points, bands at 2 k-points): 69 s on 16 vCPUs (Intel Xeon).", "r²SCAN+SOC single point with band energies (8 atoms, 54 k-points, with a search for the band edges over many further k-points): 74 s on 16 vCPUs (Intel Xeon).", "r²SCAN+SOC single point with independent-particle optics (8 atoms, 81 k-points, 5,184-point k-mesh for the optics, 88 empty bands): 73 min on 16 vCPUs (Intel Xeon).", "r²SCAN single point with independent-particle optics (8 atoms, 81 k-points, 5,184-point k-mesh for the optics, 44 empty bands): 2.7 min on 16 vCPUs (Intel Xeon).", "r²SCAN single point with independent-particle optics (8 atoms, 5×5×5 k-mesh, 44 empty bands, k·p interpolation between the k-points): 1.7 min on 4 vCPUs (Intel Xeon).", "Together these used 21 vCPU-hours."]}}